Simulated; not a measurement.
{"formula": "Y2VRu3", "space_group": "P6_3/mmc", "property": "electric field gradients and quadrupole couplings", "method": {"name": "r²SCAN", "program": "dft", "known_error": "In our tests on 74 crystals, 83 quadrupole couplings of various elements lay typically 10% from the measured ones, and within 25% four times in five, though small ones can be far off."}, "notes": ["The gradients are for atoms at rest. Vzz is the tensor's principal value of largest size. A coupling is the size of eQVzz/h, for the isotope's tabulated quadrupole moment Q (Stone, IAEA, INDC(NDS)-0833, 2021)."], "caution": "Some of these results are doubtful; see the notes after them.", "values": {"sites": {"Y": {"Vzz_1e21_V_per_m2": 8.68, "asymmetry": 0.0}, "V": {"Vzz_1e21_V_per_m2": -4.1, "asymmetry": 0.0, "Vzz_axis": "along c", "isotope": "51V", "quadrupole_coupling_size_MHz": 5.15, "highest_NQR_line_MHz": 1.1}, "Ru": {"Vzz_1e21_V_per_m2": 13.1, "asymmetry": 0.06, "isotope": "101Ru", "quadrupole_coupling_size_MHz": 146, "highest_NQR_line_MHz": 43.7}}}, "structure": {"cell": {"a": 5.624, "c": 7.687}, "sites": [["Y", "4f", "1/3", "2/3", 0.0578], ["V", "2a", 0, 0, 0], ["Ru", "6h", 0.8342, 0.6684, 0.25]], "relaxed_in": "r²SCAN", "starting_structure": "a guess, made by putting other elements into another crystal's structure, and relaxing or resizing it with learned potentials"}, "ground_state": {"method": "r²SCAN", "program": "dft", "energy_above_hull_meV_per_atom": 0, "magnetic_order": "none"}, "notes_on_the_results": {"notes": ["By Löwdin's projections, V's d orbitals hold 3.77 electrons, and dxy + dx²−y² − (dxz + dyz)/2 − dz² is −0.08, with z along the axis of Vzz. These counts move charge from anions to cations, so they compare only between sites with like neighbours, and to about 0.03 electron. A positive imbalance makes Vzz more positive, but uneven p orbitals, which aren't counted, often outweigh it.", "At Y and Ru, a coarser mesh of k-points may change the gradient by up to a quarter, or by 0.04 × 10²¹ V/m² where it is small."]}, "run_times": {"this_property": ["r²SCAN single point with electric field gradients (12 atoms, 1,296 k-points): 11 s on 16 vCPUs (AMD EPYC).", "r²SCAN single point with electric field gradients (12 atoms, 567 k-points): 19 s on 4 vCPUs (AMD EPYC).", "r²SCAN single point (12 atoms, 567 k-points): 35 s on 4 vCPUs (AMD EPYC).", "Together these used 6.5 vCPU-minutes."]}}